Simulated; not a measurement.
{"formula": "Sc4SnSe3", "space_group": "I4/mmm", "property": "orbital make-up of the electronic states", "method": {"name": "r²SCAN, with Löwdin's projections of the states", "program": "our DFT code", "known_error": "In our tests on 61 crystals, our DFT code and VASP agreed within 0.05 eV on a centre and 1 point on a share nine times in ten, but another choice of orbitals often changes a share by 10 to 60% of itself, and typically moves a centre by 0.1 eV, or by 0.3 for an early metal's d and 0.7 for a metal's p."}, "notes": ["Our DFT code projects the states on free atoms' orbitals, made orthogonal by Löwdin's method, and our own script averages over energy, so counts and shares are approximate.", "A shell's centre is the mean energy of the middle 80% of its filled states, over all its element's atoms, and its marks are the means around their 10% and 90% points. Its count includes its share of the bonds, so a formally empty shell has one too.", "Energies are from the Fermi level, and states are counted down to −17 eV. A shell may have gaps between its marks, so its centre is a mean and needn't be a level. Weight in a distant band can pull a mark far out, and the centre too.", "Densities of states are of both spins, and are converged to about 5%, except beside narrow peaks and in dips. Those at the Fermi level are averaged over about 0.1 eV, so beside a steep edge they take in its tail.", "The rest of the states lies in shells that aren't named, such as most elements' outer s, or in no orbital, as between the atoms. Most metals' empty p shells aren't projected on, so their neighbours' counts and shares take in part of that weight.", "The d shell of Sc is wide enough to take in part of the neighbours' states, so its weight in the filled states and at the Fermi level can be too high.", "These states are calculated without spin–orbit coupling, which would split Se 4p and Sn 5p."], "values": {"filled_shells": {"Sc 3d": {"electrons_per_atom": 1.9, "centre_eV": -3.04, "lower_mark_eV": null, "upper_mark_eV": -0.3}, "Sn 5s": {"electrons_per_atom": 1.4, "centre_eV": -8.1, "lower_mark_eV": -8.5, "upper_mark_eV": -5.6}, "Sn 5p": {"electrons_per_atom": 3.4, "centre_eV": -2.34, "lower_mark_eV": -5.3, "upper_mark_eV": -1.4}, "Se 4p": {"electrons_per_atom": 4.8, "centre_eV": -4.99, "lower_mark_eV": -6.2, "upper_mark_eV": -3.9}}, "states_at_the_fermi_level_per_eV_per_atom": 0.44, "mean_states_per_eV_per_atom_in_ranges_from_the_fermi_level": {"−1.5 to 0 eV": 0.21, "−0.3 to 0 eV": 0.36, "0 to 0.3 eV": 0.55, "0 to 1.5 eV": 1.2}, "shares_at_the_fermi_level_percent": {"Sc 3d": 86, "Se 4p": 5, "Sn 5p": 4, "the rest": 6}, "states_at_the_fermi_level_per_eV_per_atom_of_its_element": {"Sc 3d": 0.75, "Sn 5s": 0.004, "Sn 5p": 0.14, "Se 4p": 0.054}}, "structure": {"cell": {"a": 5.584, "c": 11.158}, "sites": [["Sc", "4c", 0, 0.5, 0], ["Sc", "4e", 0, 0, 0.2528], ["Sn", "2a", 0, 0, 0], ["Se", "2b", 0, 0, 0.5], ["Se", "4d", 0, 0.5, 0.25]], "relaxed_in": "r²SCAN", "starting_structure": "a calculated one from the Alexandria database"}, "ground_state": {"method": "r²SCAN", "program": "our DFT code", "energy_above_hull_meV_per_atom": 50, "magnetic_order": "none"}, "notes_on_the_results": {"notes": ["Part of Sc 3d lies far down, among the s bands, which pull its lower mark down to −7.8 eV, so that isn't given as a value.", "Within 1.5 eV of the Fermi level the density of states, per eV and atom and averaged over about 0.1 eV, is highest (2.54) at the upper end of that range. Within 1.5 eV of the Fermi level it is lowest (0.091) at −1.15 eV."]}, "run_times": {"this_property": ["Our DFT code, r²SCAN single point with density of states (8 atoms, 7×7×7 k-mesh, 13×13×13 k-mesh for the density of states): 15 s on 16 vCPUs (AMD EPYC)."]}}